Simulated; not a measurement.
{"material": "Ti(0001) on LaScO₃(010) (orthorhombic perovskite structure)", "family": "metal films on oxides and halides", "design": {"metal": "Ti(0001)", "substrate": "LaScO3(010)"}, "interface": "Ti(0001) on LaScO₃(010) (orthorhombic perovskite structure)", "metal_structure": "hcp", "model": "A clean film on a clean face, at 0 K. It is strained to a common cell with at least six of its atoms to a layer, and never to a smaller one or a multiple of that, even where the two lattices match, so it usually meets the face at many different sites. The work of adhesion is the work to part them, or twice the metal's surface energy if that is less. The contact angle follows from it by the Young–Dupré equation.", "method": "r²SCAN+rVV10 with PAW, in the DFT code. The learned potential PET-MAD searched for the face's reconstruction and the film's placing, and DFT relaxed the lowest that it found, with the ceramic's lower half held and the film's outer layers rigid. There is no dipole correction. The film was laid on two reconstructions. The first is from a search of the face's smallest cell, and the second is the lowest that fits this cell from further searches, of larger cells too. The work is counted from the more stable interface, which is the second, to the lower of the two bare slabs and of the two free films. The structures, the distances and the work before the sides relax are that interface's. The ceramic's surface energy is that of the lowest reconstruction that PET-MAD found in short searches of the face's smallest cell and of larger ones, by r²SCAN+rVV10, with its own PAW datasets and a smooth cutoff centred on 540 eV. It was relaxed on the slab's top, and the underside's share was taken off, so that the value is for a slab with it on both faces. A longer search might lower it. Each material's crystal, the ceramic's surface energy and the metal's were calculated once beforehand, and aren't among this design's timed runs. The crystals are from the DFT code, and a surface energy whose method isn't given above is from the DFT code.", "check_against_measurements": {"summary": "The work of adhesion was compared with published wetting, mostly read at second hand (Harding 1970, Ogino 1973, Li 1992, Gladkikh 2015, and others). Nearly all is of liquid drops, whose works were divided by 0.78, the median ratio of the liquids' measured tensions to the calculated surface energies. On 46 pairs, changes were 0.73 J/m² off, against 0.84 for predicting none, but changes of substrate alone were no better than predicting none, and Fe, Co and Ni on silica came out about 1 J/m² too low. So the least change is supported only for a change of metal. A single contact angle, fitted to all pairs, does better, at 0.60. Pairs that reacted in the laboratory were left out, though some are allowed here, such as Ti on MgO. The angle was not scored, and the height and the barrier are unchecked. Three pairs that were found later, on Y₂O₃ and BaTiO₃, were missed by 0.4 to 0.6 J/m², and leave those figures nearly as they are. Only 16 of the listed crystals were compared, so the rest are unchecked, as are films of Sb, Bi and compounds.", "properties": {"work of adhesion": {"bar": "missed, with an error in a change of 0.73 J/m² where at most 0.45 was allowed, and 73% of signs right where 80% were needed", "least_change_taken_as_resolved": "0.8 J/m²"}}, "failed": {"a work of adhesion's change between two substrates": "an error in a change of 0.68 J/m², against a bar of 0.45 and 0.60 for predicting no change"}}, "warnings": ["This face is polar, so half of its outermost plane was moved to the slab's other side. A real one may be compensated otherwise."], "caution": "Some of these results are doubtful; see the notes after them.", "work_of_adhesion_J_per_m2": 2.11, "work_to_part_J_per_m2": 2.11, "work_to_part_before_sides_relax_J_per_m2": 3.48, "work_to_part_by_PET_MAD_J_per_m2": 1.8, "given_back_as_sides_relax_J_per_m2": {"film": 0.44, "ceramic": 0.93}, "contact_angle_degrees": 97, "metal_surface_energy_J_per_m2": 2.4, "ceramic_surface_energy_mean_of_both_faces_J_per_m2": 1.75, "first_layer_above_highest_ceramic_atom_angstrom": 1.21, "first_layer_to_nearest_ceramic_atom": {"Ti–Sc": {"least_angstrom": 2.56, "mean_angstrom": 3.25, "film_atoms": 13, "film_atoms_near_the_least": 4, "near_means_within_angstrom": 0.35}, "Ti–O": {"least_angstrom": 1.9, "mean_angstrom": 2.51, "film_atoms": 13, "film_atoms_near_the_least": 9, "near_means_within_angstrom": 0.35}, "Ti–La": {"least_angstrom": 3.48, "mean_angstrom": 4.04, "film_atoms": 13, "film_atoms_near_the_least": 5, "near_means_within_angstrom": 0.35}}, "in_the_top_angstrom_of_a_cell_of_the_bare_face": "6 O and 3 Sc, over the 3 cells that the film spans, for the reconstruction under the film", "area_angstrom2": 98.2, "film_principal_strains": [0.0607, -0.0414], "angle_as_laid_between_film_shortest_in_plane_bond_and_face_shortest_repeat_degrees": 8.3, "k_mesh": [3, 2, 1], "electron_barrier_with_HSE06_edges_eV": 1.99, "ceramic_HSE06_gap_on_its_mesh_eV": 5.86, "barrier_range_over_the_middle_atoms_eV": 0.44, "barrier_definition": "The bulk's HSE06 conduction edge, lined up on the electrostatic potential at the slab's middle atoms, less the slab's r²SCAN+rVV10 Fermi level. The range is the span of those atoms' line-ups. That span is between single sites of a thin, relaxed slab, and isn't the mean's error. In 173 test designs the innermost atoms alone moved the mean by at most about 0.25 eV.", "crystals": ["LaScO₃ is indexed in Pnma, with a = 5.776 Å, b = 8.071 Å, c = 5.665 Å, as DFT relaxed it. It started from the Crystallography Open Database's entry 1532823, which PET-MAD relaxed first."], "structure_relaxed_by_PET_MAD": {"cell_angstrom": [[5.665, 5.776, 0.0], [-11.329, 5.776, 0.0], [0.0, 0.0, 35.767]], "elements": ["Sc", "Sc", "Sc", "O", "O", "O", "O", "O", "O", "La", "La", "La", "La", "La", "La", "O", "O", "O", "O", "O", "O", "O", "O", "O", "O", "O", "O", "Sc", "Sc", "Sc", "Sc", "Sc", "Sc", "O", "O", "O", "O", "O", "O", "La", "La", "La", "La", "La", "La", "O", "O", "O", "O", "O", "O", "O", "O", "O", "O", "O", "O", "Sc", "Sc", "Sc", "Sc", "Sc", "Sc", "O", "O", "O", "O", "O", "O", "La", "La", "La", "La", "La", "La", "O", "O", "O", "O", "O", "O", "O", "O", "O", "O", "O", "O", "Sc", "Sc", "Sc", "Sc", "Sc", "Sc", "O", "O", "O", "O", "O", "O", "La", "La", "La", "La", "La", "La", "O", "O", "O", "O", "O", "O", "O", "O", "O", "O", "O", "O", "Sc", "Sc", "Sc", "Ti", "Ti", "Ti", "Ti", "Ti", "Ti", "Ti", "Ti", "Ti", "Ti", "Ti", "Ti", "Ti", "Ti", "Ti", "Ti", "Ti", "Ti", "Ti", "Ti", "Ti", "Ti", "Ti", "Ti", "Ti", "Ti", "Ti", "Ti", "Ti", "Ti", "Ti", "Ti", "Ti", "Ti", "Ti", "Ti", "Ti", "Ti", "Ti", "Ti", "Ti", "Ti", "Ti", "Ti", "Ti", "Ti", "Ti", "Ti", "Ti", "Ti", "Ti", "Ti"], "positions_angstrom": [[-2.924, 8.755, 5.5], [2.74, 2.979, 5.5], [-2.924, 2.979, 5.5], [-4.271, 7.543, 5.837], [1.393, 1.767, 5.837], [1.393, 7.543, 5.837], [-3.883, 10.283, 5.894], [1.782, 4.508, 5.894], [-3.883, 4.508, 5.894], [-2.969, 6.034, 7.429], [-8.633, 6.034, 7.429], [2.696, 6.034, 7.429], [-5.485, 9.017, 7.424], [0.179, 3.242, 7.424], [-5.485, 3.242, 7.424], [-2.118, 8.45, 7.278], [-7.783, 8.45, 7.278], [-2.118, 2.675, 7.278], [-6.37, 5.476, 7.501], [4.959, 5.476, 7.501], [-0.705, 5.476, 7.501], [-4.006, 10.343, 9.017], [1.659, 4.567, 9.017], [-4.006, 4.567, 9.017], [-4.473, 7.485, 8.992], [1.191, 1.709, 8.992], [1.191, 7.485, 8.992], [-2.798, 8.665, 9.463], [-8.462, 8.665, 9.463], [-2.798, 2.889, 9.463], [-5.719, 5.791, 9.402], [5.61, 5.791, 9.402], [-0.055, 5.791, 9.402], [-1.674, 6.984, 9.883], [-7.339, 6.984, 9.883], [-1.674, 1.208, 9.883], [-6.839, 4.072, 9.923], [-6.839, 9.847, 9.923], [-1.174, 4.072, 9.923], [-8.449, 5.53, 11.47], [2.88, 5.53, 11.47], [-2.785, 5.53, 11.47], [-0.055, 8.411, 11.471], [-5.719, 8.411, 11.471], [-0.055, 2.636, 11.471], [-3.376, 8.834, 11.447], [2.289, 3.058, 11.447], [-3.376, 3.058, 11.447], [-5.114, 5.961, 11.461], [-10.779, 5.961, 11.461], [0.55, 5.961, 11.461], [-6.822, 4.068, 13.063], [-6.822, 9.844, 13.063], [-1.158, 4.068, 13.063], [-1.675, 6.956, 13.063], [-7.339, 6.956, 13.063], [-1.675, 1.18, 13.063], [-5.665, 5.776, 13.481], [0.0, 0.0, 13.481], [0.0, 5.776, 13.481], [-2.832, 8.664, 13.481], [2.832, 2.888, 13.481], [-2.832, 2.888, 13.481], [-4.48, 7.451, 13.942], [1.186, 1.667, 13.968], [1.181, 7.452, 13.943], [-4.027, 10.324, 13.956], [1.653, 4.563, 13.94], [-4.0, 4.569, 13.914], [-2.909, 6.02, 15.464], [-8.543, 6.028, 15.488], [2.755, 5.993, 15.489], [-5.578, 8.918, 15.464], [0.026, 3.133, 15.499], [-5.573, 3.124, 15.489], [-2.248, 8.473, 15.548], [-7.915, 8.498, 15.512], [-2.333, 2.628, 15.544], [-6.248, 5.546, 15.506], [5.1, 5.592, 15.566], [-0.512, 5.633, 15.548], [-3.941, 10.435, 17.167], [1.759, 4.642, 17.205], [-4.068, 4.557, 16.975], [-4.456, 7.442, 16.996], [1.102, 1.785, 17.214], [1.068, 7.53, 17.41], [-2.88, 8.652, 17.535], [-8.416, 8.648, 17.516], [-2.837, 2.959, 17.548], [-5.647, 5.822, 17.494], [-0.015, 0.013, 17.549], [-0.044, 5.735, 17.559], [-1.662, 6.977, 18.176], [-7.413, 6.882, 17.857], [-1.692, 1.202, 18.154], [-6.861, 4.109, 18.124], [-6.76, 9.853, 18.099], [-1.051, 3.946, 17.75], [-8.402, 5.487, 19.471], [2.896, 5.369, 19.546], [-3.005, 5.97, 19.926], [-0.089, 8.413, 19.473], [-5.729, 8.441, 19.804], [0.164, 2.77, 19.38], [-3.511, 8.837, 19.517], [2.452, 3.007, 19.544], [-3.493, 3.507, 19.493], [-5.241, 6.227, 19.504], [-10.678, 5.975, 19.596], [-1.252, 7.161, 21.167], [1.839, 6.888, 21.648], [-7.209, 10.379, 21.808], [0.511, 5.415, 19.604], [-1.588, 4.328, 21.632], [-8.978, 5.807, 22.078], [-1.201, 1.591, 21.406], [-2.84, 2.815, 21.187], [-11.111, 5.873, 21.538], [0.122, 5.595, 21.578], [-1.494, 7.699, 22.959], [-2.601, 4.779, 23.388], [1.302, 8.009, 23.466], [-3.412, 9.911, 23.22], [-4.432, 7.244, 23.366], [0.197, 10.35, 23.261], [-6.222, 9.389, 23.311], [-7.401, 6.554, 23.197], [-8.035, 11.875, 22.972], [-9.199, 9.255, 23.184], [-4.374, 12.461, 23.812], [-11.079, 11.22, 24.161], [-11.905, 8.543, 23.036], [-1.423, 9.506, 25.363], [-2.672, 6.818, 25.494], [1.578, 9.943, 25.656], [-3.008, 11.643, 25.708], [-4.472, 9.049, 25.588], [-5.761, 6.394, 25.531], [-6.277, 11.299, 25.444], [-7.672, 8.459, 25.421], [-7.872, 13.586, 25.29], [-9.007, 10.96, 25.561], [-10.544, 8.472, 25.662], [0.259, 7.39, 25.841], [-12.561, 10.295, 25.844], [-1.39, 7.707, 27.954], [-2.698, 5.042, 27.954], [1.66, 8.152, 27.954], [-3.133, 9.929, 27.954], [-4.44, 7.263, 27.954], [-0.083, 10.373, 27.954], [-6.184, 9.484, 27.954], [-7.491, 6.819, 27.954], [-7.926, 11.706, 27.954], [-9.234, 9.04, 27.954], [-4.876, 12.15, 27.954], [-10.977, 11.262, 27.954], [-12.284, 8.596, 27.954], [-1.536, 9.336, 30.267], [-2.843, 6.671, 30.267], [1.515, 9.781, 30.267], [-3.278, 11.558, 30.267], [-4.586, 8.892, 30.267], [-5.893, 6.226, 30.267], [-6.329, 11.114, 30.267], [-7.636, 8.448, 30.267], [-8.072, 13.335, 30.267], [-9.379, 10.669, 30.267], [-10.686, 8.004, 30.267], [0.207, 7.115, 30.267], [-12.429, 10.225, 30.267]]}, "structure_relaxed_by_DFT": {"cell_angstrom": [[5.665, 5.776, 0.0], [-11.329, 5.776, 0.0], [0.0, 0.0, 35.767]], "elements": ["Sc", "Sc", "Sc", "O", "O", "O", "O", "O", "O", "La", "La", "La", "La", "La", "La", "O", "O", "O", "O", "O", "O", "O", "O", "O", "O", "O", "O", "Sc", "Sc", "Sc", "Sc", "Sc", "Sc", "O", "O", "O", "O", "O", "O", "La", "La", "La", "La", "La", "La", "O", "O", "O", "O", "O", "O", "O", "O", "O", "O", "O", "O", "Sc", "Sc", "Sc", "Sc", "Sc", "Sc", "O", "O", "O", "O", "O", "O", "La", "La", "La", "La", "La", "La", "O", "O", "O", "O", "O", "O", "O", "O", "O", "O", "O", "O", "Sc", "Sc", "Sc", "Sc", "Sc", "Sc", "O", "O", "O", "O", "O", "O", "La", "La", "La", "La", "La", "La", "O", "O", "O", "O", "O", "O", "O", "O", "O", "O", "O", "O", "Sc", "Sc", "Sc", "Ti", "Ti", "Ti", "Ti", "Ti", "Ti", "Ti", "Ti", "Ti", "Ti", "Ti", "Ti", "Ti", "Ti", "Ti", "Ti", "Ti", "Ti", "Ti", "Ti", "Ti", "Ti", "Ti", "Ti", "Ti", "Ti", "Ti", "Ti", "Ti", "Ti", "Ti", "Ti", "Ti", "Ti", "Ti", "Ti", "Ti", "Ti", "Ti", "Ti", "Ti", "Ti", "Ti", "Ti", "Ti", "Ti", "Ti", "Ti", "Ti", "Ti", "Ti", "Ti"], "positions_angstrom": [[-2.924, 8.755, 5.5], [2.74, 2.979, 5.5], [-2.924, 2.979, 5.5], [-4.271, 7.543, 5.837], [1.393, 1.767, 5.837], [1.393, 7.543, 5.837], [-3.883, 10.283, 5.894], [1.782, 4.508, 5.894], [-3.883, 4.508, 5.894], [-2.969, 6.034, 7.429], [-8.633, 6.034, 7.429], [2.696, 6.034, 7.429], [-5.485, 9.017, 7.424], [0.179, 3.242, 7.424], [-5.485, 3.242, 7.424], [-2.118, 8.45, 7.278], [-7.783, 8.45, 7.278], [-2.118, 2.675, 7.278], [-6.37, 5.476, 7.501], [4.959, 5.476, 7.501], [-0.705, 5.476, 7.501], [-4.006, 10.343, 9.017], [1.659, 4.567, 9.017], [-4.006, 4.567, 9.017], [-4.473, 7.485, 8.992], [1.191, 1.709, 8.992], [1.191, 7.485, 8.992], [-2.798, 8.665, 9.463], [-8.462, 8.665, 9.463], [-2.798, 2.889, 9.463], [-5.719, 5.791, 9.402], [5.61, 5.791, 9.402], [-0.055, 5.791, 9.402], [-1.674, 6.984, 9.883], [-7.339, 6.984, 9.883], [-1.674, 1.208, 9.883], [-6.839, 4.072, 9.923], [-6.839, 9.847, 9.923], [-1.174, 4.072, 9.923], [-8.449, 5.53, 11.47], [2.88, 5.53, 11.47], [-2.785, 5.53, 11.47], [-0.055, 8.411, 11.471], [-5.719, 8.411, 11.471], [-0.055, 2.636, 11.471], [-3.376, 8.834, 11.447], [2.289, 3.058, 11.447], [-3.376, 3.058, 11.447], [-5.114, 5.961, 11.461], [-10.779, 5.961, 11.461], [0.55, 5.961, 11.461], [-6.822, 4.068, 13.063], [-6.822, 9.844, 13.063], [-1.158, 4.068, 13.063], [-1.675, 6.956, 13.063], [-7.339, 6.956, 13.063], [-1.675, 1.18, 13.063], [-5.665, 5.776, 13.481], [0.0, 0.0, 13.481], [0.0, 5.776, 13.481], [-2.832, 8.664, 13.481], [2.832, 2.888, 13.481], [-2.832, 2.888, 13.481], [-4.491, 7.475, 13.908], [1.172, 1.693, 13.928], [1.165, 7.476, 13.919], [-4.012, 10.35, 13.911], [1.668, 4.586, 13.91], [-3.989, 4.588, 13.894], [-2.901, 6.032, 15.48], [-8.54, 6.031, 15.493], [2.756, 6.008, 15.509], [-5.58, 8.938, 15.468], [0.037, 3.134, 15.501], [-5.573, 3.145, 15.502], [-2.237, 8.494, 15.512], [-7.922, 8.51, 15.497], [-2.331, 2.67, 15.523], [-6.233, 5.572, 15.49], [5.096, 5.626, 15.538], [-0.52, 5.623, 15.525], [-3.997, 10.38, 17.052], [1.727, 4.602, 17.15], [-4.042, 4.588, 17.011], [-4.454, 7.455, 16.978], [1.105, 1.769, 17.177], [1.098, 7.5, 17.309], [-2.874, 8.681, 17.504], [-8.411, 8.624, 17.516], [-2.835, 2.939, 17.536], [-5.66, 5.838, 17.496], [0.002, 0.002, 17.538], [-0.03, 5.727, 17.538], [-1.681, 6.949, 18.071], [-7.467, 6.821, 17.826], [-1.709, 1.158, 18.075], [-6.825, 4.082, 18.046], [-6.746, 9.82, 18.041], [-1.08, 3.957, 17.781], [-8.326, 5.448, 19.586], [2.904, 5.358, 19.544], [-2.98, 5.882, 19.788], [-0.113, 8.383, 19.468], [-5.657, 8.492, 19.807], [0.177, 2.764, 19.387], [-3.434, 8.902, 19.479], [2.439, 3.034, 19.511], [-3.499, 3.416, 19.471], [-5.216, 6.26, 19.477], [-10.644, 5.929, 19.558], [-1.276, 7.11, 21.124], [1.857, 6.833, 21.61], [-7.207, 10.401, 21.727], [0.512, 5.462, 19.562], [-1.6, 4.318, 21.615], [-9.072, 5.831, 22.084], [-1.174, 1.597, 21.297], [-2.834, 2.78, 21.186], [-11.114, 5.852, 21.493], [0.113, 5.597, 21.55], [-1.498, 7.744, 22.904], [-2.654, 4.888, 23.316], [1.302, 7.99, 23.455], [-3.357, 9.907, 23.169], [-4.47, 7.268, 23.274], [0.11, 10.339, 23.211], [-6.269, 9.35, 23.21], [-7.399, 6.583, 23.165], [-8.092, 11.821, 22.941], [-9.253, 9.253, 23.242], [-4.371, 12.496, 23.762], [-11.097, 11.234, 24.102], [-11.925, 8.527, 23.018], [-1.461, 9.512, 25.374], [-2.721, 6.87, 25.41], [1.562, 9.973, 25.582], [-3.013, 11.68, 25.631], [-4.502, 9.111, 25.501], [-5.784, 6.435, 25.477], [-6.319, 11.292, 25.325], [-7.654, 8.496, 25.394], [-7.874, 13.572, 25.282], [-9.066, 10.988, 25.535], [-10.593, 8.453, 25.624], [0.184, 7.39, 25.741], [-12.601, 10.32, 25.735], [-1.416, 7.68, 27.875], [-2.723, 5.014, 27.875], [1.634, 8.124, 27.875], [-3.159, 9.902, 27.875], [-4.466, 7.236, 27.875], [-0.109, 10.346, 27.875], [-6.209, 9.457, 27.875], [-7.516, 6.792, 27.875], [-7.952, 11.679, 27.875], [-9.259, 9.013, 27.875], [-4.902, 12.123, 27.875], [-11.002, 11.234, 27.875], [-12.31, 8.569, 27.875], [-1.561, 9.309, 30.188], [-2.869, 6.643, 30.188], [1.489, 9.753, 30.188], [-3.304, 11.531, 30.188], [-4.612, 8.865, 30.188], [-5.919, 6.199, 30.188], [-6.354, 11.086, 30.188], [-7.662, 8.421, 30.188], [-8.097, 13.308, 30.188], [-9.405, 10.642, 30.188], [-10.712, 7.976, 30.188], [0.182, 7.088, 30.188], [-12.455, 10.198, 30.188]]}, "notes_on_the_results": {"warnings": ["The ceramic's top, from which the height is taken, is at its highest O, and 0.37 Å above the bare face's. Of the atoms in its outer 1 Å, 5 of 6 O have risen by 0.18 to 0.74 Å, 2 of 3 Sc have risen by 0.10 to 0.11 Å, 1 of 6 O has sunk by 0.11 Å and 1 of 3 Sc has sunk by 0.25 Å.", "The lowest reconstruction that was found lies 0.06 J/m² below the bare slab to which the work to part is counted, but doesn't fit this cell. So the work may be up to that much too high. The searches were short, so there may be lower ones."]}, "run_times": ["search of a film's placings with PET-MAD (172 atoms): 182 s on 16 vCPUs (AMD EPYC).", "r²SCAN+rVV10 relaxation of a slab, 5 runs (52 to 172 atoms): 89 to 1,501 s each on 16 vCPUs (AMD EPYC, Intel Xeon).", "r²SCAN+rVV10 single point of a bare slab, 2 runs (120 atoms): 64 to 77 s each on 16 vCPUs (AMD EPYC, Intel Xeon).", "r²SCAN+rVV10 single point of a bare film in the DFT code, 2 runs (52 atoms): 80 to 118 s each on 16 vCPUs (Intel Xeon).", "r²SCAN+rVV10 single point of a joined cell, 2 runs (172 atoms): 205 to 304 s each on 16 vCPUs (Intel Xeon).", "r²SCAN+rVV10 single point of a crystal (20 atoms): 7 s on 16 vCPUs (AMD EPYC).", "HSE06 single point of a crystal (20 atoms): 34 s on 16 vCPUs (Intel Xeon).", "search of a film's placings with PET-MAD (172 atoms): 179 s on 16 vCPUs (AMD EPYC).", "r²SCAN+rVV10 relaxation of a joined cell (172 atoms): 1,079 s on 16 vCPUs (Intel Xeon).", "r²SCAN+rVV10 relaxation of a bare slab, 2 runs (120 atoms): 158 to 3,321 s each on 16 vCPUs (Intel Xeon).", "r²SCAN+rVV10 relaxation of a bare film in the DFT code, 2 runs (52 atoms): 367 to 1,211 s each on 16 vCPUs (Intel Xeon)."]}